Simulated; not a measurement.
{"formula": "CuGaRhO4", "space_group": "P4_122", "property": "orbital make-up of the electronic states", "method": {"name": "r²SCAN+U (U = 3 eV on Cu), with Löwdin's projections of the states", "program": "our DFT code", "known_error": "In our tests on eleven compounds of Cr to Ni, VASP's U, which acts on other orbitals than our DFT code's, gave the d states 1 to 9 points more of the valence edge, in one made the lowest empty state another band's, and moved the d states' centre up by up to 0.4 eV and the anion's p down by up to 0.6 in the five where those were compared, while another choice of orbitals often changes a share by 10 to 60% of itself."}, "notes": ["Our DFT code projects the states on free atoms' orbitals, made orthogonal by Löwdin's method, and our own script averages over energy, so counts and shares are approximate.", "A shell's centre is the mean energy of the middle 80% of its filled states, over all its element's atoms, and its marks are the means around their 10% and 90% points. Its count includes its share of the bonds, so a formally empty shell has one too.", "What a shell has below the lowest energy that is counted, as in the 2s bands of N, O and F, is left out, so its count can be short.", "Energies are from the valence-band top, and states are counted down to −12 eV, or −17 for Ga 4s. A shell may have gaps between its marks, so its centre is a mean and needn't be a level. Weight in a distant band can pull a mark far out, and the centre too.", "The U lowers the filled states of the shell that it acts on and raises the empty ones, so these figures depend on its size.", "The shares of the highest filled and the lowest empty state are means over any states that are degenerate with them. Those within 0.3 eV can differ, since a flatter band nearby can outweigh that state.", "The rest of the states lies in shells that aren't named, such as most elements' outer s, or in no orbital, as between the atoms. Most metals' empty p shells aren't projected on, so their neighbours' counts and shares take in part of that weight.", "The remaining notes are on the crystal's structure and ground state.", "In our tests on ten oxides and oxychlorides of divalent Cu, the gap in r²SCAN with a U missed measured ones by 0.4 eV on average, and was from 1.0 too narrow to 0.4 too wide.", "r²SCAN+U can choose the wrong magnetic order, or give one to a crystal that really has none.", "Where Cu is beyond divalent, the gap and the moments can be false: r²SCAN with a U gave both to LaCuO₃, whose films are paramagnetic metals (Wang et al., arXiv:2504.07369, 2025)."], "caution": "The crystal's structure or ground state is in some doubt; see the notes after the results.", "values": {"filled_shells": {"Cu 3d": {"electrons_per_atom": 9.3, "centre_eV": -3.92, "lower_mark_eV": -6.1, "upper_mark_eV": -2.1}, "Ga 4s": {"electrons_per_atom": 0.5, "centre_eV": -6.82, "lower_mark_eV": -8.1, "upper_mark_eV": -2.0}, "Ga 4p": {"electrons_per_atom": 0.7, "centre_eV": -5.57, "lower_mark_eV": -7.1, "upper_mark_eV": -2.6}, "Rh 4d": {"electrons_per_atom": 7.3, "centre_eV": -2.49, "lower_mark_eV": -6.6, "upper_mark_eV": -0.4}, "O 2p": {"electrons_per_atom": 5.0, "centre_eV": -4.47, "lower_mark_eV": -7.0, "upper_mark_eV": -1.7}}, "shares_within_0.3_eV_of_the_valence_band_top_percent": {"Rh 4d": 69, "O 2p": 23, "Cu 3d": 5, "Ga 4p": 1, "the rest": 1}, "shares_within_0.3_eV_of_the_conduction_band_bottom_percent": {"Cu 3d": 59, "O 2p": 22, "Rh 4d": 14, "Ga 4p": 1, "the rest": 4}, "shares_of_the_highest_filled_state_percent": {"Rh 4d": 72, "O 2p": 25, "Cu 3d": 2, "Ga 4p": 1, "the rest": 1}, "shares_of_the_lowest_empty_state_percent": {"Cu 3d": 70, "O 2p": 19, "Rh 4d": 6, "Ga 4p": 1, "the rest": 4}, "other_spins_edge_below_the_valence_band_top_eV": 0.19, "other_spins_edge_above_the_conduction_band_bottom_eV": 1.69, "top_and_bottom_have_opposite_spins": false}, "structure": {"cell": {"a": 6.106, "c": 7.922}, "sites": [["Cu", "4c", 0.252, 0.252, 0.375], ["Ga", "4a", 0, 0.2458, 0], ["Rh", "4b", 0.5, 0.247, 0], ["O", "8d", 0.0318, 0.245, 0.7499], ["O", "8d", 0.2445, 0.462, 1.0049]], "relaxed_in": "r²SCAN+U (U = 3 eV on Cu)", "starting_structure": "a calculated one from the Open Quantum Materials Database"}, "ground_state": {"method": "r²SCAN+U", "program": "our DFT code", "energy_above_hull_meV_per_atom": 25, "magnetic_order": "ferromagnetic", "kind_of_order_is_decided_in_this_method": false}, "notes_on_the_results": {"notes": ["The remaining notes are on the crystal's structure and ground state.", "The magnetic order is undecided, since the lowest states are too close to rank with confidence.", "The gap depends on the order: in r²SCAN+U and on the same k-points, another state, with opposed spins and no net moment, has a gap that is 0.18 eV wider.", "The electrons with a U may settle in several states, and this is the lowest that a search found in this cell."]}, "run_times": {"this_property": ["Our DFT code, r²SCAN+U single point with density of states (28 atoms, 100 k-points, 567-point k-mesh for the density of states, spin-polarised): 2.6 min on 16 vCPUs (AMD EPYC)."]}}